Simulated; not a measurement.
{"formula": "BiCuMo2O8", "space_group": "P1", "property": "electronic permittivity and Born charges", "method": {"name": "HSE06 perturbation theory, with the ions held, on the structure from r²SCAN", "program": "dft", "known_error": "In our tests of HSE06 on 19 crystals without moments, the electronic permittivity was typically 2% from the measured one, and at worst 35% too low."}, "notes": ["The indices and the reflectance, at normal incidence, hold well below the gap and above the vibrations, and the polarisability is by Clausius and Mossotti's relation. A single permittivity is a mean over directions, and the single index and the reflectance follow from the mean electronic permittivity. The principal indices are listed lowest first, and the birefringence is their spread.", "Tensors have x along a and y in the plane of a and b, and a Born tensor is that of the atom at its site's listed position, with a row for each direction of the field. An element's sites are numbered in the structure's order.", "The structure's stability wasn't tested in HSE06.", "The values leave out spin–orbit coupling.", "The remaining notes are on the crystal's structure and ground state.", "r²SCAN binds monovalent Cu in oxides too weakly against divalent Cu and the metal, by about 0.1 eV for each Cu atom in our test against measurement. So it makes Cu₂O unstable against CuO and Cu, though the real one is stable.", "r²SCAN puts Cu's and Ag's filled d levels too high, so such a compound's gap is typically 0.8 to 1.5 eV too narrow, and can close."], "caution": "Some of these results are doubtful; see the notes after them.", "values": {"electronic_permittivity": 6.1, "refractive_index": 2.47, "principal_refractive_indices": [2.248, 2.513, 2.631], "birefringence": 0.382, "reflectance_below_the_gap": 0.179, "electronic_polarisability_Å3_per_formula_unit": 23.7, "electronic_permittivity_tensor": [[6.34, -0.07, -0.14], [-0.07, 6.4, 0.81], [-0.14, 0.81, 5.55]], "born_charges_e": [{"site": "Bi", "mean": 5.97, "tensor": [[4.68, 1.08, -1.32], [0.59, 7.03, 0.7], [0.59, 1.19, 6.19]]}, {"site": "Cu", "mean": 0.8, "tensor": [[0.81, 0.68, 0.27], [0.32, 0.82, 0.12], [0.26, -0.13, 0.79]]}, {"site": "Mo1", "mean": 6.36, "tensor": [[6.87, 0.18, 0.56], [-0.12, 5.9, 0.74], [-0.5, 0.24, 6.33]]}, {"site": "Mo2", "mean": 6.32, "tensor": [[7.05, 0.21, 0.36], [0.04, 5.88, 0.77], [-0.42, 0.23, 6.03]]}, {"site": "O1", "mean": -2.38, "tensor": [[-1.3, -1.08, 0.41], [-0.62, -4.09, 1.67], [0.27, 1.91, -1.76]]}, {"site": "O2", "mean": -2.38, "tensor": [[-1.5, -1.21, 0.38], [-0.64, -3.94, 1.61], [0.19, 1.7, -1.69]]}, {"site": "O3", "mean": -2.96, "tensor": [[-3.26, 1.6, -0.04], [1.67, -2.15, -0.84], [0.31, -0.87, -3.46]]}, {"site": "O4", "mean": -1.84, "tensor": [[-2.6, -0.17, 1.05], [0.23, -1.28, -0.14], [1.12, 0.02, -1.63]]}, {"site": "O5", "mean": -2.59, "tensor": [[-2.45, -1.48, -1.34], [-1.67, -2.41, -1.9], [-1.55, -1.81, -2.91]]}, {"site": "O6", "mean": -2.54, "tensor": [[-2.32, -1.42, -1.36], [-1.57, -2.42, -1.91], [-1.5, -1.76, -2.86]]}, {"site": "O7", "mean": -1.79, "tensor": [[-2.67, 0, 1.18], [0.09, -1.18, -0.04], [0.99, 0.08, -1.54]]}, {"site": "O8", "mean": -2.98, "tensor": [[-3.31, 1.59, -0.16], [1.68, -2.15, -0.79], [0.23, -0.81, -3.49]]}]}, "structure": {"cell": {"a": 4.985, "b": 6.056, "c": 6.143, "alpha": 110.06, "beta": 92.56, "gamma": 112.6}, "sites": [["Bi", "1a", 0, 0, 0], ["Cu", "1a", 0.4731, 0.9831, 0.4766], ["Mo", "1a", 0.2372, 0.4673, 0.6696], ["Mo", "1a", 0.7626, 0.5329, 0.3332], ["O", "1a", -0.0066, 0.2525, 0.7798], ["O", "1a", 0.0201, 0.753, 0.2311], ["O", "1a", 0.0374, 0.6939, 0.6668], ["O", "1a", 0.4496, 0.2918, 0.5222], ["O", "1a", 0.4982, 0.7246, 0.9261], ["O", "1a", 0.5091, 0.2792, 0.0737], ["O", "1a", 0.5495, 0.7091, 0.4764], ["O", "1a", 0.961, 0.3069, 0.3402]], "relaxed_in": "r²SCAN", "starting_structure": "a calculated one from the Alexandria database"}, "ground_state": {"method": "r²SCAN", "program": "dft", "energy_above_hull_meV_per_atom": 14, "magnetic_order": "none"}, "notes_on_the_results": {"notes": ["Where the gap without exact exchange is narrow or closed, as it is here, HSE06's electronic permittivity can be far off. In our test on PbS, as HSE06 relaxed it, it was 24% too low."]}, "run_times": {"this_property": ["HSE06 single point (12 atoms, 64 k-points): 24 s on 16 vCPUs (AMD EPYC).", "HSE06 DFPT permittivity and Born charges with their ground state (12 atoms, 64 k-points, further k-points of its own for the field's response): 1.9 min on 16 vCPUs (AMD EPYC).", "Together these used 37 vCPU-minutes."]}}